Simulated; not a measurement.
{"formula": "Dy4B4O11F2", "space_group": "C2/c", "property": "refractive index and optical absorption", "method": {"name": "r²SCAN by independent particles, moved to HSE06's gap, without excitons, local fields, phonons or spin–orbit coupling", "program": "our DFT code"}, "notes": ["The 4f electrons of Dy are held in the core, so every transition from or to them is missing, and the real crystal can absorb light below these onsets.", "The onsets share the error of HSE06's gap. In our tests on 19 crystals other than halides to which it gave over 6 eV, HSE06 missed the measured gap, mostly an edge of absorption, by 0.65 eV on average, and was usually too narrow.", "Coordinates of k are in the reciprocal axes of the conventional cell.", "The remaining notes are on the crystal's structure and ground state.", "Dy is calculated as trivalent, with its 4f electrons held in the core, so their moment and levels are left out. Its PAW file is pslibrary's, regenerated with an added f projector that was set by agreement with VASP.", "The gap in r²SCAN is usually too narrow, but the 4f levels that are left out, above all Pr's and Tb's, can really lie inside a wide gap, and make the real one narrower still."], "structure": {"cell": {"a": 13.363, "b": 4.577, "c": 13.592, "beta": 91.44}, "sites": [["Dy", "8f", 0.0589, 0.0205, 0.3702], ["Dy", "8f", 0.2194, 0.0174, 0.1304], ["B", "8f", 0.0936, 0.4761, 0.2135], ["B", "8f", 0.0962, 0.4562, 0.5229], ["O", "4e", 0, 0.3412, 0.25], ["O", "8f", 0.0797, 0.164, 0.5336], ["O", "8f", 0.0873, 0.3633, 0.1044], ["O", "8f", 0.0978, 0.217, 0.7233], ["O", "8f", 0.1157, 0.4377, 0.9316], ["O", "8f", 0.1766, 0.3154, 0.2565], ["F", "8f", 0.2306, 0.0275, 0.4218]], "relaxed_in": "r²SCAN", "starting_structure": "a calculated one from the Materials Project"}, "values": {"refractive_index_at_long_wavelengths": 1.82, "electronic_permittivity": 3.3, "refractive_index_at_589_nm": 1.84, "refractive_index_at_589_nm_by_polarisation": {"perpendicular to the bc plane": 1.82, "along b": 1.83, "along c": 1.85}, "birefringence_at_long_wavelengths": 0.034, "birefringence_at_589_nm": 0.035, "abbe_number": 69, "onset_of_direct_absorption_at_1_per_μm_eV": 7.45, "onset_above_band_gap_eV": 0.16, "onset_of_direct_absorption_at_10_per_μm_eV": 7.93, "direct_absorption_at_589_nm_per_μm": 0, "efficiency_of_an_ideal_solar_cell_0.5_μm_thick_by_direct_absorption_percent": 0.0}, "ground_state": {"method": "r²SCAN", "program": "our DFT code", "energy_above_hull_meV_per_atom": 34, "magnetic_order_without_4f_moments": "none"}, "notes_on_the_results": {"notes": ["Every transition is moved up by 1.14 eV, which makes the least direct gap 7.43 eV, as in HSE06. The band gap in HSE06 is 7.29 eV, and without phonons nothing is absorbed between the two.", "The transition across r²SCAN's least direct gap, at a point near k = (0.36, 0.3, −0.22), is forbidden or nearly so: its Kane energy 2|p|²/m is under 0.01 eV. The first transition at that point whose mean Kane energy is 1 eV or more lies 1.21 eV higher.", "Some polarisation reaches 1 per μm at 7.44 eV, and at 7.64 eV all of them do, a spread of 0.20 eV. The first polarisation lies at 24° from a and the last at 6° from c, 74° apart.", "Up to 14 eV, the mean ε₂, smoothed, has a peak of 5.0 at 11.1 eV."], "on_the_method": {"known_error": "We have no test with 4f electrons held in the core, and in our tests on 54 other crystals with direct gaps over 1.2 eV, it missed the refractive index measured below the gap by 3% on average."}}, "run_times": {"this_property": ["Our DFT code, HSE06 single point with band energies (42 atoms, 15 k-points, bands at 8 k-points): 6.0 min on 16 vCPUs (AMD EPYC).", "Our DFT code, r²SCAN single point with independent-particle optics, 2 runs (42 atoms, 48 k-points): 23 s (1 k-point for the optics, 114 empty bands) and 15 min (148 empty bands) on 16 vCPUs (AMD EPYC).", "Together these used 5.7 vCPU-hours."]}}